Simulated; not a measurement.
{"formula": "Ag5Zn2Ga5", "space_group": "C2/m", "property": "orbital make-up of the electronic states", "method": {"name": "r²SCAN, with Löwdin's projections of the states", "program": "our DFT code", "known_error": "In our tests on 61 crystals, our DFT code and VASP agreed within 0.05 eV on a centre and 1 point on a share nine times in ten, but another choice of orbitals often changes a share by 10 to 60% of itself, and typically moves a centre by 0.1 eV, or by 0.3 for an early metal's d and 0.7 for a metal's p."}, "notes": ["Our DFT code projects the states on free atoms' orbitals, made orthogonal by Löwdin's method, and our own script averages over energy, so counts and shares are approximate.", "A shell's centre is the mean energy of the middle 80% of its filled states, over all its element's atoms, and its marks are the means around their 10% and 90% points. Its count includes its share of the bonds, so a formally empty shell has one too.", "In our tests against measurement (in arXiv:1505.05245 and arXiv:2007.11150), r²SCAN put the d states of Zn and Cd 1.6 to 3.2 eV too high.", "Energies are from the Fermi level, and states are counted down to −12 eV, or −17 for Zn 3d, Ga 4s and Ga 4p. A shell may have gaps between its marks, so its centre is a mean and needn't be a level. Weight in a distant band can pull a mark far out, and the centre too.", "Densities of states are of both spins, and are converged to about 5%, except beside narrow peaks and in dips. Those at the Fermi level are averaged over about 0.1 eV, so beside a steep edge they take in its tail.", "The rest of the states lies in shells that aren't named, such as most elements' outer s, or in no orbital, as between the atoms. Most metals' empty p shells aren't projected on, so their neighbours' counts and shares take in part of that weight."], "structure": {"cell": {"a": 11.847, "b": 4.618, "c": 7.971, "beta": 105.59}, "sites": [["Ag", "2a", 0, 0, 0], ["Ag", "4i", 0.2048, 0, 0.8889], ["Ag", "4i", 0.2346, 0, 0.265], ["Zn", "4i", 0.0231, 0, 0.3476], ["Ga", "2d", 0, 0.5, 0.5], ["Ga", "4i", 0.3092, 0, 0.6138], ["Ga", "4i", 0.4279, 0, 0.1197]], "relaxed_in": "r²SCAN", "starting_structure": "a calculated one from the Alexandria database"}, "values": {"filled_shells": {"Ag 4d": {"electrons_per_atom": 9.8, "centre_eV": -5.28, "lower_mark_eV": -6.5, "upper_mark_eV": -4.0}, "Zn 3d": {"electrons_per_atom": 10.0, "centre_eV": -7.69, "lower_mark_eV": -8.0, "upper_mark_eV": -7.1}, "Ga 4s": {"electrons_per_atom": 1.4, "centre_eV": -6.18, "lower_mark_eV": -9.5, "upper_mark_eV": -1.4}, "Ga 4p": {"electrons_per_atom": 2.4, "centre_eV": -3.55, "lower_mark_eV": -7.8, "upper_mark_eV": -0.6}}, "states_at_the_fermi_level_per_eV_per_atom": 0.27, "mean_states_per_eV_per_atom_in_ranges_from_the_fermi_level": {"−1.5 to 0 eV": 0.32, "−0.3 to 0 eV": 0.3, "0 to 0.3 eV": 0.24, "0 to 1.5 eV": 0.28}, "shares_at_the_fermi_level_percent": {"Ga 4p": 56, "Ga 4s": 12, "Ag 4d": 8, "Zn 3d": 1, "the rest": 24}, "states_at_the_fermi_level_per_eV_per_atom_of_its_element": {"Ag 4d": 0.051, "Zn 3d": 0.009, "Ga 4s": 0.076, "Ga 4p": 0.36}}, "ground_state": {"method": "r²SCAN", "program": "our DFT code", "energy_above_hull_meV_per_atom": 79, "magnetic_order": "none"}, "notes_on_the_results": {"notes": ["Within 1.5 eV of the Fermi level the density of states, per eV and atom and averaged over about 0.1 eV, is highest (0.34) at −1.05 eV. Within 1.5 eV of the Fermi level it is lowest (0.23) at +0.25 eV."]}, "run_times": {"this_property": ["Our DFT code, r²SCAN single point with density of states (12 atoms, 320 k-points, 2,025-point k-mesh for the density of states): 41 s on 16 vCPUs (AMD EPYC)."]}}